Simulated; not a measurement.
{"formula": "In2Se3", "space_group": "P-3m1", "property": "electric field gradients and quadrupole couplings", "method": {"name": "r²SCAN+rVV10", "program": "dft", "known_error": "In our tests on 74 crystals, 83 quadrupole couplings of various elements lay typically 10% from the measured ones, and within 25% four times in five, though small ones can be far off."}, "notes": ["The gradients are for atoms at rest. Vzz is the tensor's principal value of largest size. A coupling is the size of eQVzz/h, for the isotope's tabulated quadrupole moment Q (Stone, IAEA, INDC(NDS)-0833, 2021). A site's number counts its element's sites in the structure's order.", "Spin–orbit coupling is left out, which can move the gradients at and beside In. In our tests it moved some heavy elements' by next to nothing, and Bi's in Bi₂Se₃ by over half.", "The remaining notes are on the crystal's structure and ground state.", "A real form can lie above another if it is made at high pressure or temperature. DFT can also misrank two forms, as r²SCAN puts rutile above anatase, and hcp Co above bcc."], "caution": "The crystal's structure or ground state is in some doubt; see the notes after the results.", "values": {"sites": {"In": {"Vzz_1e21_V_per_m2": 7.71, "asymmetry": 0.0, "Vzz_axis": "along c", "isotope": "115In", "quadrupole_coupling_size_MHz": 144, "highest_NQR_line_MHz": 24.0}, "Se1": {"Vzz_1e21_V_per_m2": -3.75, "asymmetry": 0.0}, "Se2": {"Vzz_1e21_V_per_m2": -6.13, "asymmetry": 0.0}}}, "structure": {"cell": {"a": 3.955, "c": 9.548}, "sites": [["In", "2d", "1/3", "2/3", 0.1947], ["Se", "1a", 0, 0, 0], ["Se", "2d", "1/3", "2/3", 0.6661]], "relaxed_in": "r²SCAN+rVV10", "starting_structure": "a calculated one from the Materials Project"}, "ground_state": {"method": "r²SCAN+rVV10", "program": "dft", "energy_above_hull_meV_per_atom": 20, "magnetic_order": "none"}, "notes_on_the_results": {"notes": ["By Löwdin's projections, In's p orbital along the axis of Vzz holds 0.50 electrons, and the two across it 0.54 each on average. These counts move charge from anions to cations, so they compare only between sites with like neighbours, and to about 0.03 electron. So small an imbalance says little about the gradient.", "The remaining notes are on the crystal's structure and ground state.", "The crystal lies 20 meV per atom above another structure of this formula, one built by analogy with a form of In₂S₃, in space group I4_1/amd.", "In r²SCAN+rVV10, a gap as narrow as this crystal's is often half the real one, or less."]}, "run_times": {"this_property": ["r²SCAN+rVV10 single point with electric field gradients (5 atoms, 400 k-points): 16 s on 4 vCPUs (AMD EPYC).", "r²SCAN+rVV10 single point (5 atoms, 400 k-points): 6 s on 4 vCPUs (AMD EPYC).", "Together these used 88 vCPU-seconds."]}}